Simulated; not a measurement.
{"material": "amorphous Ta₀.₈Ti₀.₂O₂.₄ on Si", "family": "amorphous insulators on silicon, germanium and other cubic channels", "design": {"channel": "Si", "host": "Ta", "guest": "Ti", "share": 0.2, "nitrogen": 0}, "what": "one periodic stack of amorphous Ta₀.₈Ti₀.₂O₂.₄ and Si(001), with two interfaces", "formula": "Ta24Ti6O88Si88", "method": "A stack is periodic, with two abrupt interfaces on Si(001), and has no native oxide, interlayer, hydrogen or fixed charge. The insulator has just enough extra anions to take the electrons of the faces' cut bonds. The insulator was melted and quenched between the faces by the learned potential PET-MAD, with every mass set to 25 u, under restraints that keep the channel whole, its back bonds free of anions, the anions apart and the film unpolarised. Then r²SCAN relaxed it for up to about eight steps at one k-point, with the channel's inner planes held, and lined up the two sides by the potentials at their atoms. The insulator's edges are medians over 6 cells of the glass alone, which PET-MAD quenched and r²SCAN relaxed. They are from PBE0 with 1/ε∞ of exact exchange, in one snapshot of PET-MAD's zero-point and 300 K vibrations. The channel's edges are HSE06's at r²SCAN's lattice, with the valence edge raised as spin–orbit coupling raises r²SCAN's. The code is our DFT code, but for the channel's lattice and spin–orbit shift and the glass's ε∞, which are VASP's.", "check_against_measurements": {"summary": "This method failed its check, against internal photoemission from one group on 12 channels and photoemission from seven groups on silicon. Between channels, a change in the insulator's conduction edge over the channel's valence edge was 0.68 eV off (root mean square), where 0.5 was allowed and predicting no change gives 0.70. A change of insulator was 0.69 eV off for electrons, against 0.64, and 0.87 for holes, against 0.92. Without silica, both were about twice as far off as predicting no change. Against internal photoemission, the conduction edges of insulators other than silica lay 0.5 eV too low on silicon, on average, and 0.5 eV too high on germanium. Barriers for holes were 0.7 eV too high on average, and Al₂O₃'s and HfO₂'s on silicon 0.9 to 2.3 eV too high. Nine of the alloy channels weren't compared, SiGe among them. The channel's gap, which the barrier for electrons subtracts, is unchecked, as are the density, the permittivity and the bonds.", "properties": {}}, "caveats": ["The potential feels no long-range field, and it sets where the ions near the interface end up, and so the interface's dipole. Melting eight pairs again in r²SCAN moved their mean barriers by up to 0.7 eV, and the standard errors leave that out.", "A stack has a gap if r²SCAN gives it over 0.3 eV at its one k-point. The others are averaged in, and the mean is unsound if they are the majority.", "By our own rule, a cell is partly crystallised if its cations' strongest Bragg peak is over half a perfect crystal's. Glassy ones have 0.15 to 0.4 of it, and some lie between.", "The hybrid's gaps of these glasses can miss those of real films by about 2 eV either way. Silica's is 9.9 eV against a measured 8.9 (Afanas'ev and Stesmans, 2000)."], "against_photoemission": "This very pair wasn't compared. In the check's Ta₂O₅ on Si, the barrier for holes is 0.53 eV above one group's measured value. This design may miss by another amount.", "this_stack": {"electron_barrier_ev": 0.35, "hole_barrier_ev": 3.973, "r2scan_gap_at_one_k_point_ev": 0.523}, "mean_of_all_stacks": {"electron_barrier_ev": 0.523, "hole_barrier_ev": 3.8, "percent_with_a_gap": 90.0}, "partly_crystallised": false, "strongest_bragg_peak_of_the_cations": 0.245, "mean_atom_of_the_channel_faces": {"bonds_to_insulator_anions": 2.062, "bonds_to_insulator_cations": 0.0, "bonds_along_the_face": 0.0, "share_with_under_four_bonds": 0.0}, "largest_force_left_ev_angstrom": 0.061, "quench_ps": 13.8, "structure_from_learned_potential": {"lattice_angstrom": [[10.88, 0.0, 0.0], [0.0, 10.88, 0.0], [0.0, 0.0, 30.983]], "sites_fractional": [["Si", 0.9603, 0.9507, 0.4355], ["Si", 0.2363, 0.263, 0.4393], ["Si", 0.0049, 0.5165, 0.4326], ["Si", 0.2191, 0.7095, 0.4448], ["Si", 0.524, 0.0346, 0.4462], ["Si", 0.7555, 0.2161, 0.4412], ["Si", 0.5318, 0.5275, 0.4396], ["Si", 0.7507, 0.7379, 0.4415], ["Si", 0.1171, 0.3744, 0.3916], ["Si", 0.3702, 0.1267, 0.4002], ["Si", 0.1263, 0.8625, 0.3985], ["Si", 0.3718, 0.6185, 0.3985], ["Si", 0.6359, 0.3701, 0.4003], ["Si", 0.8741, 0.1079, 0.3916], ["Si", 0.619, 0.8743, 0.4015], ["Si", 0.8688, 0.6286, 0.3909], ["Si", 0.9947, 0.2442, 0.3503], ["Si", 0.2498, 0.9971, 0.3546], ["Si", 0.0018, 0.7499, 0.3502], ["Si", 0.2494, 0.4994, 0.3511], ["Si", 0.5, 0.2506, 0.3547], ["Si", 0.7395, 0.991, 0.351], ["Si", 0.4946, 0.7517, 0.3545], ["Si", 0.7476, 0.4945, 0.3511], ["Si", 0.125, 0.125, 0.3072], ["Si", 0.375, 0.375, 0.3072], ["Si", 0.125, 0.625, 0.3072], ["Si", 0.375, 0.875, 0.3072], ["Si", 0.625, 0.125, 0.3072], ["Si", 0.875, 0.375, 0.3072], ["Si", 0.625, 0.625, 0.3072], ["Si", 0.875, 0.875, 0.3072], ["Si", 0.0, 0.0, 0.2634], ["Si", 0.25, 0.25, 0.2634], ["Si", 0.0, 0.5, 0.2634], ["Si", 0.25, 0.75, 0.2634], ["Si", 0.5, 0.0, 0.2634], ["Si", 0.75, 0.25, 0.2634], ["Si", 0.5, 0.5, 0.2634], ["Si", 0.75, 0.75, 0.2634], ["Si", 0.125, 0.375, 0.2195], ["Si", 0.375, 0.125, 0.2195], ["Si", 0.125, 0.875, 0.2195], ["Si", 0.375, 0.625, 0.2195], ["Si", 0.625, 0.375, 0.2195], ["Si", 0.875, 0.125, 0.2195], ["Si", 0.625, 0.875, 0.2195], ["Si", 0.875, 0.625, 0.2195], ["Si", 0.0, 0.25, 0.1756], ["Si", 0.25, 0.0, 0.1756], ["Si", 0.0, 0.75, 0.1756], ["Si", 0.25, 0.5, 0.1756], ["Si", 0.5, 0.25, 0.1756], ["Si", 0.75, 0.0, 0.1756], ["Si", 0.5, 0.75, 0.1756], ["Si", 0.75, 0.5, 0.1756], ["Si", 0.125, 0.125, 0.1317], ["Si", 0.375, 0.375, 0.1317], ["Si", 0.125, 0.625, 0.1317], ["Si", 0.375, 0.875, 0.1317], ["Si", 0.625, 0.125, 0.1317], ["Si", 0.875, 0.375, 0.1317], ["Si", 0.625, 0.625, 0.1317], ["Si", 0.875, 0.875, 0.1317], ["Si", 0.9971, 0.9991, 0.0878], ["Si", 0.2527, 0.2521, 0.0877], ["Si", 0.997, 0.5003, 0.0875], ["Si", 0.2536, 0.7491, 0.0892], ["Si", 0.4981, 0.0021, 0.0858], ["Si", 0.7517, 0.2494, 0.0873], ["Si", 0.5028, 0.4931, 0.0897], ["Si", 0.7474, 0.7566, 0.0865], ["Si", 0.1256, 0.3747, 0.0446], ["Si", 0.3814, 0.1379, 0.0414], ["Si", 0.1328, 0.8793, 0.0468], ["Si", 0.3753, 0.6143, 0.0485], ["Si", 0.6266, 0.375, 0.0441], ["Si", 0.8688, 0.1191, 0.0427], ["Si", 0.6203, 0.8776, 0.0398], ["Si", 0.8734, 0.6295, 0.044], ["Si", 0.0207, 0.2251, 0.0046], ["Si", 0.2321, 0.0279, 0.0035], ["Si", 0.0317, 0.7313, 0.0062], ["Si", 0.2348, 0.5178, 0.0015], ["Si", 0.5234, 0.2471, 0.9937], ["Si", 0.7224, 0.026, 0.9943], ["Si", 0.5083, 0.7188, 0.0039], ["Si", 0.725, 0.5239, 0.0021], ["Ta", 0.0261, 0.2464, 0.8204], ["Ti", 0.0589, 0.9746, 0.5836], ["O", 0.6152, 0.6209, 0.9883], ["Ti", 0.9988, 0.1605, 0.5012], ["O", 0.7252, 0.4087, 0.6334], ["O", 0.1162, 0.7358, 0.8791], ["O", 0.134, 0.5797, 0.8118], ["O", 0.6635, 0.3369, 0.7662], ["O", 0.2151, 0.6717, 0.5983], ["O", 0.9559, 0.9568, 0.752], ["O", 0.8448, 0.7517, 0.6693], ["O", 0.0025, 0.0077, 0.4821], ["O", 0.7775, 0.4065, 0.8783], ["O", 0.091, 0.838, 0.5517], ["O", 0.3889, 0.0433, 0.6723], ["O", 0.0109, 0.3193, 0.8761], ["Ta", 0.7266, 0.8835, 0.8977], ["O", 0.9251, 0.462, 0.4749], ["O", 0.2986, 0.5095, 0.6617], ["O", 0.2867, 0.4727, 0.9548], ["Ta", 0.4033, 0.89, 0.9236], ["O", 0.6883, 0.5158, 0.816], ["O", 0.5365, 0.878, 0.7002], ["O", 0.5742, 0.8853, 0.9302], ["O", 0.7875, 0.0125, 0.6904], ["O", 0.9164, 0.941, 0.6104], ["O", 0.0965, 0.0878, 0.8307], ["O", 0.4122, 0.7556, 0.9652], ["O", 0.9496, 0.6625, 0.7508], ["O", 0.555, 0.528, 0.8989], ["Ta", 0.2553, 0.6963, 0.8394], ["O", 0.7458, 0.5224, 0.721], ["Ti", 0.9661, 0.666, 0.6921], ["O", 0.1233, 0.1237, 0.9901], ["O", 0.3993, 0.781, 0.631], ["Ta", 0.4859, 0.9235, 0.6412], ["O", 0.4782, 0.3212, 0.9509], ["O", 0.5019, 0.4747, 0.707], ["O", 0.2366, 0.5086, 0.5343], ["O", 0.116, 0.725, 0.6776], ["O", 0.2479, 0.2515, 0.662], ["Ta", 0.2221, 0.086, 0.6732], ["O", 0.3924, 0.153, 0.8046], ["O", 0.8492, 0.2009, 0.823], ["O", 0.8839, 0.6337, 0.8485], ["O", 0.1833, 0.9891, 0.6244], ["O", 0.1344, 0.6272, 0.9947], ["O", 0.3387, 0.8134, 0.8768], ["Ta", 0.5214, 0.0618, 0.8343], ["O", 0.649, 0.9003, 0.6214], ["O", 0.2896, 0.977, 0.9582], ["O", 0.6768, 0.0006, 0.8575], ["O", 0.1358, 0.2189, 0.4757], ["O", 0.1047, 0.6107, 0.4562], ["O", 0.9661, 0.2849, 0.9608], ["Ti", 0.7966, 0.9007, 0.6474], ["O", 0.6315, 0.6359, 0.4421], ["O", 0.6212, 0.1349, 0.9826], ["Ta", 0.8155, 0.4176, 0.6823], ["O", 0.2536, 0.7374, 0.4956], ["Ta", 0.9701, 0.5714, 0.8009], ["O", 0.0343, 0.1057, 0.6743], ["O", 0.8958, 0.8721, 0.8796], ["O", 0.0155, 0.1826, 0.7601], ["O", 0.9886, 0.7893, 0.9603], ["O", 0.3265, 0.3589, 0.4637], ["O", 0.504, 0.3076, 0.6411], ["O", 0.8351, 0.2606, 0.7047], ["O", 0.3577, 0.3014, 0.7361], ["O", 0.7372, 0.4539, 0.5509], ["O", 0.9253, 0.4075, 0.7963], ["O", 0.7836, 0.4547, 0.9608], ["O", 0.3681, 0.3328, 0.8652], ["O", 0.3659, 0.2418, 0.5388], ["Ta", 0.1053, 0.9841, 0.7802], ["O", 0.6356, 0.7552, 0.856], ["Ta", 0.6906, 0.604, 0.8713], ["O", 0.3684, 0.7227, 0.7953], ["O", 0.963, 0.504, 0.673], ["Ta", 0.73, 0.3228, 0.8225], ["Ta", 0.3721, 0.4129, 0.5214], ["O", 0.9894, 0.5487, 0.9219], ["Ta", 0.8493, 0.5467, 0.5203], ["O", 0.1776, 0.3297, 0.8041], ["Ta", 0.2757, 0.6795, 0.6589], ["Ta", 0.9183, 0.107, 0.7155], ["Ta", 0.5901, 0.5012, 0.7575], ["Ta", 0.473, 0.8009, 0.7512], ["O", 0.3467, 0.7323, 0.7116], ["O", 0.6366, 0.1327, 0.4551], ["O", 0.4477, 0.0185, 0.5898], ["Ti", 0.4772, 0.1174, 0.5447], ["O", 0.2075, 0.0249, 0.7326], ["O", 0.5049, 0.9354, 0.7912], ["O", 0.4747, 0.0185, 0.4959], ["O", 0.8482, 0.2262, 0.4833], ["O", 0.59, 0.681, 0.7587], ["O", 0.7854, 0.6834, 0.4947], ["Ta", 0.3864, 0.363, 0.6783], ["Ta", 0.9658, 0.7273, 0.9041], ["O", 0.4359, 0.0339, 0.8839], ["O", 0.3209, 0.5698, 0.874], ["Ta", 0.3473, 0.3169, 0.7982], ["O", 0.6083, 0.2145, 0.5622], ["O", 0.479, 0.4448, 0.571], ["Ti", 0.6105, 0.3615, 0.5889], ["O", 0.4517, 0.4582, 0.7936], ["O", 0.8575, 0.852, 0.4494], ["O", 0.7758, 0.697, 0.9171], ["O", 0.1569, 0.8401, 0.8026], ["O", 0.7805, 0.9731, 0.9496], ["Ta", 0.1533, 0.6742, 0.5433], ["O", 0.9915, 0.5988, 0.5504], ["Ta", 0.4025, 0.4416, 0.9085], ["O", 0.0317, 0.1231, 0.5574], ["O", 0.4956, 0.4992, 0.4899], ["O", 0.601, 0.2252, 0.8411], ["Ta", 0.9105, 0.4012, 0.9201]]}, "structure_after_r2scan": {"lattice_angstrom": [[10.88, 0.0, 0.0], [0.0, 10.88, 0.0], [0.0, 0.0, 30.983]], "sites_fractional": [["Si", 0.9626, 0.954, 0.433], ["Si", 0.2379, 0.2658, 0.4379], ["Si", 0.0068, 0.5195, 0.4308], ["Si", 0.2209, 0.7132, 0.4416], ["Si", 0.5262, 0.0399, 0.4442], ["Si", 0.7589, 0.2189, 0.4391], ["Si", 0.5356, 0.529, 0.437], ["Si", 0.7525, 0.7417, 0.4385], ["Si", 0.1179, 0.376, 0.3909], ["Si", 0.3715, 0.1297, 0.3997], ["Si", 0.129, 0.8661, 0.3972], ["Si", 0.3736, 0.619, 0.3976], ["Si", 0.6393, 0.3716, 0.3995], ["Si", 0.8759, 0.1102, 0.3901], ["Si", 0.6187, 0.8786, 0.401], ["Si", 0.8706, 0.6291, 0.3896], ["Si", 0.9963, 0.2456, 0.3495], ["Si", 0.2517, 0.9998, 0.3536], ["Si", 0.0035, 0.7514, 0.3496], ["Si", 0.2503, 0.5008, 0.3504], ["Si", 0.502, 0.2524, 0.3541], ["Si", 0.7399, 0.9923, 0.3504], ["Si", 0.4961, 0.7532, 0.3539], ["Si", 0.7488, 0.4956, 0.3502], ["Si", 0.125, 0.125, 0.3072], ["Si", 0.375, 0.375, 0.3072], ["Si", 0.125, 0.625, 0.3072], ["Si", 0.375, 0.875, 0.3072], ["Si", 0.625, 0.125, 0.3072], ["Si", 0.875, 0.375, 0.3072], ["Si", 0.625, 0.625, 0.3072], ["Si", 0.875, 0.875, 0.3072], ["Si", 0.0, 0.0, 0.2634], ["Si", 0.25, 0.25, 0.2634], ["Si", 0.0, 0.5, 0.2634], ["Si", 0.25, 0.75, 0.2634], ["Si", 0.5, 0.0, 0.2634], ["Si", 0.75, 0.25, 0.2634], ["Si", 0.5, 0.5, 0.2634], ["Si", 0.75, 0.75, 0.2634], ["Si", 0.125, 0.375, 0.2195], ["Si", 0.375, 0.125, 0.2195], ["Si", 0.125, 0.875, 0.2195], ["Si", 0.375, 0.625, 0.2195], ["Si", 0.625, 0.375, 0.2195], ["Si", 0.875, 0.125, 0.2195], ["Si", 0.625, 0.875, 0.2195], ["Si", 0.875, 0.625, 0.2195], ["Si", 0.0, 0.25, 0.1756], ["Si", 0.25, 0.0, 0.1756], ["Si", 0.0, 0.75, 0.1756], ["Si", 0.25, 0.5, 0.1756], ["Si", 0.5, 0.25, 0.1756], ["Si", 0.75, 0.0, 0.1756], ["Si", 0.5, 0.75, 0.1756], ["Si", 0.75, 0.5, 0.1756], ["Si", 0.125, 0.125, 0.1317], ["Si", 0.375, 0.375, 0.1317], ["Si", 0.125, 0.625, 0.1317], ["Si", 0.375, 0.875, 0.1317], ["Si", 0.625, 0.125, 0.1317], ["Si", 0.875, 0.375, 0.1317], ["Si", 0.625, 0.625, 0.1317], ["Si", 0.875, 0.875, 0.1317], ["Si", 0.9982, 0.9984, 0.0877], ["Si", 0.2536, 0.2521, 0.0875], ["Si", 0.9984, 0.4994, 0.0871], ["Si", 0.2538, 0.7491, 0.0891], ["Si", 0.4989, 0.0018, 0.0855], ["Si", 0.7526, 0.2488, 0.0874], ["Si", 0.5026, 0.4938, 0.0893], ["Si", 0.7489, 0.7555, 0.0862], ["Si", 0.1281, 0.3752, 0.0436], ["Si", 0.3825, 0.1381, 0.0408], ["Si", 0.1345, 0.8796, 0.046], ["Si", 0.3761, 0.6161, 0.0476], ["Si", 0.6287, 0.3756, 0.0439], ["Si", 0.8711, 0.1197, 0.0424], ["Si", 0.6219, 0.8779, 0.0392], ["Si", 0.8763, 0.6296, 0.043], ["Si", 0.0237, 0.2244, 0.0045], ["Si", 0.2332, 0.0291, 0.0029], ["Si", 0.0361, 0.7305, 0.0056], ["Si", 0.2376, 0.5186, 0.0006], ["Si", 0.5276, 0.2462, 0.9941], ["Si", 0.7248, 0.0272, 0.9947], ["Si", 0.5112, 0.7188, 0.0032], ["Si", 0.7265, 0.5247, 0.0018], ["Ta", 0.0398, 0.2518, 0.8211], ["Ti", 0.0715, 0.9835, 0.5841], ["O", 0.6167, 0.6203, 0.9866], ["Ti", 0.0007, 0.1617, 0.5], ["O", 0.7377, 0.3993, 0.6318], ["O", 0.1221, 0.735, 0.8771], ["O", 0.1408, 0.5891, 0.8082], ["O", 0.6764, 0.342, 0.7641], ["O", 0.2268, 0.6845, 0.5962], ["O", 0.9788, 0.9588, 0.7529], ["O", 0.8515, 0.7478, 0.6655], ["O", 0.0029, 0.0102, 0.4802], ["O", 0.7856, 0.4071, 0.8763], ["O", 0.1033, 0.8517, 0.5509], ["O", 0.4069, 0.0601, 0.6701], ["O", 0.016, 0.3211, 0.8757], ["Ta", 0.7329, 0.8856, 0.8985], ["O", 0.9267, 0.4689, 0.4739], ["O", 0.3081, 0.519, 0.6589], ["O", 0.292, 0.4743, 0.9535], ["Ta", 0.4069, 0.8917, 0.9234], ["O", 0.7016, 0.5202, 0.8141], ["O", 0.5414, 0.8845, 0.7], ["O", 0.5782, 0.8915, 0.929], ["O", 0.8068, 0.0093, 0.6923], ["O", 0.9293, 0.9455, 0.6116], ["O", 0.1138, 0.0965, 0.8317], ["O", 0.4198, 0.7543, 0.9624], ["O", 0.954, 0.662, 0.7479], ["O", 0.5614, 0.5275, 0.8966], ["Ta", 0.2657, 0.6966, 0.8389], ["O", 0.7531, 0.5228, 0.717], ["Ti", 0.9742, 0.6657, 0.6894], ["O", 0.1245, 0.1234, 0.9876], ["O", 0.4108, 0.7918, 0.6303], ["Ta", 0.4985, 0.9339, 0.6404], ["O", 0.4847, 0.3207, 0.9502], ["O", 0.5091, 0.4815, 0.7066], ["O", 0.2437, 0.5202, 0.5328], ["O", 0.1226, 0.7296, 0.6751], ["O", 0.2545, 0.26, 0.6609], ["Ta", 0.238, 0.0941, 0.673], ["O", 0.4025, 0.1569, 0.8025], ["O", 0.8619, 0.2031, 0.8184], ["O", 0.8903, 0.6394, 0.8471], ["O", 0.1999, 0.9974, 0.6241], ["O", 0.1379, 0.6277, 0.9912], ["O", 0.3471, 0.8148, 0.8755], ["Ta", 0.5295, 0.0635, 0.8338], ["O", 0.6622, 0.9122, 0.6214], ["O", 0.2927, 0.9779, 0.9575], ["O", 0.6829, 0.0005, 0.8568], ["O", 0.1367, 0.2192, 0.4738], ["O", 0.1065, 0.6156, 0.4533], ["O", 0.967, 0.285, 0.9605], ["Ti", 0.8097, 0.9031, 0.6478], ["O", 0.6318, 0.6403, 0.4399], ["O", 0.6257, 0.1361, 0.9807], ["Ta", 0.8277, 0.4154, 0.6804], ["O", 0.2547, 0.7469, 0.4924], ["Ta", 0.9765, 0.5772, 0.7995], ["O", 0.0491, 0.1075, 0.6746], ["O", 0.9018, 0.8742, 0.8791], ["O", 0.0389, 0.1837, 0.76], ["O", 0.9939, 0.7903, 0.9593], ["O", 0.3248, 0.3639, 0.4631], ["O", 0.5083, 0.3182, 0.6394], ["O", 0.8546, 0.2621, 0.7053], ["O", 0.3632, 0.3098, 0.7352], ["O", 0.7433, 0.4648, 0.5505], ["O", 0.9383, 0.412, 0.7949], ["O", 0.7827, 0.4584, 0.9588], ["O", 0.3785, 0.3336, 0.8644], ["O", 0.3691, 0.2476, 0.5378], ["Ta", 0.1269, 0.9938, 0.7806], ["O", 0.6417, 0.756, 0.8549], ["Ta", 0.6976, 0.6063, 0.8704], ["O", 0.3778, 0.718, 0.7934], ["O", 0.9722, 0.506, 0.6694], ["Ta", 0.7427, 0.3252, 0.8204], ["Ta", 0.3762, 0.4186, 0.5197], ["O", 0.9913, 0.5499, 0.9204], ["Ta", 0.8546, 0.5568, 0.519], ["O", 0.1882, 0.3384, 0.8043], ["Ta", 0.2844, 0.6889, 0.6567], ["Ta", 0.9361, 0.1081, 0.7168], ["Ta", 0.6023, 0.5063, 0.7561], ["Ta", 0.4804, 0.8033, 0.7507], ["O", 0.3542, 0.7386, 0.7101], ["O", 0.6396, 0.1368, 0.4534], ["O", 0.4595, 0.0251, 0.5881], ["Ti", 0.4829, 0.1256, 0.5429], ["O", 0.2291, 0.0281, 0.7317], ["O", 0.5102, 0.9372, 0.7907], ["O", 0.4777, 0.0266, 0.4946], ["O", 0.8515, 0.2296, 0.4815], ["O", 0.6016, 0.686, 0.7566], ["O", 0.7869, 0.6889, 0.4921], ["Ta", 0.3929, 0.3723, 0.6771], ["Ta", 0.9726, 0.7298, 0.9032], ["O", 0.4411, 0.0368, 0.8824], ["O", 0.328, 0.5682, 0.8719], ["Ta", 0.3581, 0.3209, 0.7978], ["O", 0.6149, 0.226, 0.5581], ["O", 0.4863, 0.4535, 0.569], ["Ti", 0.6191, 0.3713, 0.5857], ["O", 0.4656, 0.4592, 0.7923], ["O", 0.8596, 0.8554, 0.4463], ["O", 0.7808, 0.7007, 0.9164], ["O", 0.1787, 0.8502, 0.8031], ["O", 0.7854, 0.9751, 0.9494], ["Ta", 0.1614, 0.6848, 0.5412], ["O", 0.9983, 0.6158, 0.5471], ["Ta", 0.4112, 0.4396, 0.9089], ["O", 0.0378, 0.1267, 0.5568], ["O", 0.5007, 0.4986, 0.4876], ["O", 0.6136, 0.2262, 0.8382], ["Ta", 0.9121, 0.4025, 0.9209]]}, "definitions": "The barrier for holes is the channel's valence edge less the insulator's, and that for electrons is the insulator's conduction edge less the channel's. By our own rule, the glass's valence edge passes over one filled level for every 20 anions, which in oxides usually puts it 0.2 to 0.7 eV under the highest, and with nitrogen can put it further. Its conduction edge passes over up to as many empty levels that are spread over fewer than ten atoms.", "run_times": ["r²SCAN and HSE06 on the channel's crystal in our DFT code (8 atoms): 26 s on 16 vCPUs (Intel Xeon).", "melt, quench and vibrations of the glass with PET-MAD, 6 runs (102 atoms): 1,696 to 1,771 s each on 4 vCPUs (AMD EPYC).", "r²SCAN relaxation of the glass in our DFT code, 6 runs (102 atoms): 335 to 1,285 s each on 16 vCPUs (AMD EPYC, Intel Xeon).", "levels of the glass in our DFT code, once with HSE06 and twice with dielectric-dependent PBE0, 6 runs (102 atoms): 290 to 463 s each on 16 vCPUs (AMD EPYC, Intel Xeon).", "melt and quench of the insulator on the channel with PET-MAD, 10 runs (206 atoms): 514 to 910 s each on 16 vCPUs (AMD EPYC, Intel Xeon).", "r²SCAN relaxation of the stack in our DFT code, 10 runs (206 atoms): 145 to 740 s each on 16 vCPUs (AMD EPYC, Intel Xeon)."]}